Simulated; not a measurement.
{"formula": "SiC", "space_group": "R3m", "property": "surface energy and band edges", "of": {"face": "(1 0 -1 4)", "terminations": ["C (out of SiC), with Si at 0.16 Å, Si (out of SiC) at 0.42 Å, C (out of SiC) at 0.68 Å, SiC at 0.83 Å, SiC at 0.99 Å, SiC at 1.12 Å and Si at 1.25 Å beneath it as cut", "Si (out of SiC), with SiC at 0.16 Å, C (out of SiC) at 0.31 Å, C at 0.42 Å, Si (out of SiC) at 0.68 Å and SiC at 0.83 Å beneath it as cut"]}, "method": {"name": "r²SCAN on a slab", "program": "dft"}, "notes": ["The cut isn't flat, but goes round some atoms.", "The cut breaks 13.6 Si–C (1.88 to 1.89 Å) bonds per nm², for the two new faces together.", "The slab's two sides differ, so its energy and stress are their means, and any pair of numbers is in the order of the terminations.", "The slab is bare and stoichiometric. A learned potential (PET-OMat) chose its cut.", "The remaining notes are on the crystal's structure and ground state.", "The gap in r²SCAN is typically 20 to 30% too narrow, by our tests."], "caution": "Some of these results are doubtful; see the notes after them.", "structure": {"cell": {"a": 3.078, "c": 128.457}, "sites": [["Si", "3a", 0, 0, 0], ["Si", "3a", 0, 0, 0.0392], ["Si", "3a", 0, 0, 0.0784], ["Si", "3a", 0, 0, 0.1177], ["Si", "3a", 0, 0, 0.1569], ["Si", "3a", 0, 0, 0.1961], ["Si", "3a", 0, 0, 0.2353], ["Si", "3a", 0, 0, 0.2745], ["Si", "3a", 0, 0, 0.3138], ["Si", "3a", 0, 0, 0.3922], ["Si", "3a", 0, 0, 0.4706], ["Si", "3a", 0, 0, 0.549], ["Si", "3a", 0, 0, 0.6275], ["Si", "3a", 0, 0, 0.6863], ["Si", "3a", 0, 0, 0.7647], ["Si", "3a", 0, 0, 0.8432], ["Si", "3a", 0, 0, 0.9216], ["C", "3a", 0, 0, 0.0147], ["C", "3a", 0, 0, 0.0539], ["C", "3a", 0, 0, 0.0931], ["C", "3a", 0, 0, 0.1324], ["C", "3a", 0, 0, 0.1716], ["C", "3a", 0, 0, 0.2108], ["C", "3a", 0, 0, 0.25], ["C", "3a", 0, 0, 0.2892], ["C", "3a", 0, 0, 0.3285], ["C", "3a", 0, 0, 0.4069], ["C", "3a", 0, 0, 0.4854], ["C", "3a", 0, 0, 0.5638], ["C", "3a", 0, 0, 0.6422], ["C", "3a", 0, 0, 0.701], ["C", "3a", 0, 0, 0.7795], ["C", "3a", 0, 0, 0.8579], ["C", "3a", 0, 0, 0.9363]], "relaxed_in": "r²SCAN", "starting_structure": "a measured one from the Crystallography Open Database", "slab": {"atoms": 204, "thickness_A": 15.9, "surface_cell": {"a": 3.08, "b": 42.97, "gamma": 90.0}}}, "values": {"mean_surface_energy_J_per_m2": null, "ionisation_energy_eV": null, "electron_affinity_eV": null}, "ground_state": {"method": "r²SCAN", "program": "dft", "energy_above_hull_meV_per_atom": 0, "magnetic_order": "none"}, "notes_on_the_results": {"notes": ["As cut, the slab has an electric field inside, from a polar cut or from charge that passes between its sides, and it wasn't relaxed. Another termination of this face needn't have one. Such a field tilts a slab's levels, and makes its energy depend on its thickness. So its figures are unreliable, and none is given as a value."], "on_the_method": {"known_error": "None applies, since it gives no value."}}, "run_times": {"this_property": ["The learned potential PET-OMat, first guess at the structure, which DFT may not use (34 atoms): 12 s on 4 vCPUs (AMD EPYC).", "The learned potential PET-OMat, screening and relaxations of candidate slabs, 7 runs: from 7 s (at most 128 atoms) to 7.6 min (at most 200 atoms, 10 faces) on 16 vCPUs (AMD EPYC), summing to 15 min.", "r²SCAN single point, 27 runs: from 15 s (68 atoms, 49 k-points, cell with vacuum) to 10 min (204 atoms, 36 k-points, cell with vacuum) on 16 vCPUs (AMD EPYC), summing to 1.8 h.", "r²SCAN single point, 4 runs (34 atoms): from 21 s (49 k-points) to 46 s (70 k-points) on 4 vCPUs (AMD EPYC), summing to 2.4 min.", "r²SCAN relaxation in a fixed cell, 9 runs (cell with vacuum): from 81 s (136 atoms, 6 k-points, 7 steps) to 5.1 min (204 atoms, 12 k-points, 7 steps) on 16 vCPUs (AMD EPYC), summing to 26 min.", "HSE06 single point with band energies (34 atoms, 64 k-points, bands at 1 k-point): 60 s on 16 vCPUs (AMD EPYC).", "r²SCAN single point with band energies, 2 runs (34 atoms, bands at 1 k-point): 14 s (49 k-points) and 15 s (64 k-points) on 4 vCPUs (AMD EPYC).", "HSE06 single point, 3 runs (136 atoms, 7 k-points, cell with vacuum): 8.4 to 13 min each on 16 vCPUs (AMD EPYC), summing to 33 min.", "Together these used 49 vCPU-hours.", "These runs were for 7 cuts of its faces together."]}}